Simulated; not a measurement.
{"formula": "AgZnAlF6", "space_group": "P-31c", "property": "Bader charges", "method": {"name": "r²SCAN, with Bader's analysis of the density", "program": "our DFT code", "known_error": "In our tests on over 100 crystals, our DFT code's and VASP's mean charges of an element differed by 0.01 e in the median, and by about 0.3 e at most, in perchlorates, where our DFT code's match a calculation with all the electrons."}, "notes": ["A Bader charge is not an oxidation state: in a salt it's usually smaller, and in an alloy it also counts how the atoms share the space.", "Our own script averages the atoms' charges, and gives any maximum of the density on a bond between two like atoms of a non-metal or metalloid to those atoms.", "The remaining notes are on the crystal's structure and ground state.", "r²SCAN puts Cu's and Ag's filled d levels too high, so such a compound's gap is typically 1 to 2 eV too narrow, and can close."], "values": {"mean_charges_e": {"Ag": 0.84, "Zn": 1.52, "Al": 2.63, "F": -0.83}, "mean_basin_volumes_Å3": {"Ag": 20.3, "Zn": 8.8, "Al": 3.0, "F": 14.2}}, "structure": {"cell": {"a": 5.159, "c": 10.248}, "sites": [["Ag", "2b", 0, 0, 0], ["Zn", "2c", "1/3", "2/3", 0.25], ["Al", "2d", "2/3", "1/3", 0.25], ["F", "12i", 0.0313, 0.3894, 0.6501]], "relaxed_in": "r²SCAN", "starting_structure": "a calculated one from the Alexandria database"}, "ground_state": {"method": "r²SCAN", "program": "our DFT code", "energy_above_hull_meV_per_atom": 32, "magnetic_order": "none"}, "run_times": {"this_property": ["Our DFT code, r²SCAN single point with Bader charges (18 atoms, 196 k-points): 20 s on 4 vCPUs (AMD EPYC)."]}}